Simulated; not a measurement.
{"formula": "Cm(NO3)(OH)2", "space_group": "P2_1", "property": "electric field gradients and quadrupole couplings", "method": {"name": "r²SCAN+rVV10", "program": "dft", "known_error": "In our tests on 74 crystals, none a known magnet or with a U, 83 quadrupole couplings lay typically 10% from the measured ones, but small ones can be far off, and in four salts with nearly degenerate d orbitals Fe's Mössbauer splittings were mostly 1.6 to 3 times too large."}, "notes": ["The gradients are for atoms at rest. Vzz is the tensor's principal value of largest size. A coupling is the size of eQVzz/h, for the isotope's tabulated quadrupole moment Q (Stone, IAEA, INDC(NDS)-0833, 2021). A site's number counts its element's sites in the structure's order.", "Spin–orbit coupling is left out, which can move the gradients at and beside Cm. In our tests it moved some heavy elements' by next to nothing, and Bi's in Bi₂Se₃ by over half.", "The gradients are those of the magnetic state, whose order, uneven filling of the orbitals or slight distortion can give a site a gradient or an asymmetry that the structure's symmetry forbids. Where it makes a site's atoms differ, the largest is given. An NQR line leaves out the hyperfine field of that order, which would split it.", "Our tests had no ²H, and no ¹⁴N in a molecule. Where water or a CH₃, NH₃ or NH₄ group turns, a measured coupling is an average, and can be far smaller.", "The remaining notes are on the crystal's structure and ground state.", "Nearly all the compounds of Cm from which the hull is built are copies of like elements' compounds, so a missing competing phase is likelier than usual.", "The gap in r²SCAN+rVV10 is typically 20 to 30% too narrow, by our tests.", "With spin–orbit coupling a gap in r²SCAN+rVV10 is usually too narrow, so it needn't be nearer the real one than the gap without.", "r²SCAN+rVV10 can choose the wrong magnetic order, or give one to a crystal that really has none."], "caution": "Some of these results are doubtful; see the notes after them.", "structure": {"cell": {"a": 6.284, "b": 3.801, "c": 7.671, "beta": 98.02}, "sites": [["Cm", "2a", 0.233, 0, 0.4017], ["N", "2a", 0.2804, 0.3877, 0.0621], ["H", "2a", 0.1077, 0.9947, 0.7644], ["H", "2a", 0.3356, 0.4795, 0.6904], ["O", "2a", 0.0281, 0.0021, 0.6467], ["O", "2a", 0.158, 0.1272, 0.065], ["O", "2a", 0.3139, 0.527, 0.9252], ["O", "2a", 0.3717, 0.502, 0.2105], ["O", "2a", 0.3769, 0.4936, 0.5736]], "relaxed_in": "r²SCAN+rVV10", "starting_structure": "a guess, made by putting other elements into another crystal's structure, with its cell estimated from like compounds, by learned potentials and a fit to DFT's volumes"}, "values": {"sites": {"Cm": {"Vzz_1e21_V_per_m2": null}, "N": {"Vzz_1e21_V_per_m2": -0.79, "asymmetry": 0.87, "Vzz_axis": "at 82° to its shortest bond (to O)", "isotope": "14N", "quadrupole_coupling_size_MHz": 0.391, "highest_NQR_line_MHz": 0.379}, "H1": {"Vzz_1e21_V_per_m2": 4.17, "asymmetry": 0.01, "isotope": "2H", "quadrupole_coupling_size_MHz": 0.288, "highest_NQR_line_MHz": 0.217}, "H2": {"Vzz_1e21_V_per_m2": 4.05, "asymmetry": 0.01, "isotope": "2H", "quadrupole_coupling_size_MHz": 0.28, "highest_NQR_line_MHz": 0.211}, "O1": {"Vzz_1e21_V_per_m2": 11.7, "asymmetry": 0.01, "isotope": "17O", "quadrupole_coupling_size_MHz": 7.26, "highest_NQR_line_MHz": 2.18}, "O2": {"Vzz_1e21_V_per_m2": 21.0, "asymmetry": 0.7, "isotope": "17O", "quadrupole_coupling_size_MHz": 13.0, "highest_NQR_line_MHz": 3.62}, "O3": {"Vzz_1e21_V_per_m2": -20.5, "asymmetry": 0.97, "isotope": "17O", "quadrupole_coupling_size_MHz": 12.7, "highest_NQR_line_MHz": 3.37}, "O4": {"Vzz_1e21_V_per_m2": 22.2, "asymmetry": 0.62, "isotope": "17O", "quadrupole_coupling_size_MHz": 13.7, "highest_NQR_line_MHz": 3.86}, "O5": {"Vzz_1e21_V_per_m2": 10.7, "asymmetry": 0.02, "isotope": "17O", "quadrupole_coupling_size_MHz": 6.61, "highest_NQR_line_MHz": 1.98}}}, "ground_state": {"method": "r²SCAN+rVV10", "program": "dft", "energy_above_hull_meV_per_atom": 0, "magnetic_order": "antiferromagnetic"}, "notes_on_the_results": {"notes": ["In 10²¹ V/m², Vzz comes out as +22.2 (asymmetry 0.83) at Cm. That isn't given as a value, since the f shell may be partly filled, and this calculation can't be relied on for which of its orbitals are filled.", "By Löwdin's projections, N's p orbital along the axis of Vzz holds 1.15 electrons, and the two across it 0.98 each on average. These counts move charge from anions to cations, so they compare only between sites with like neighbours, and to about 0.03 electron. In our tests an imbalance of under 0.2 electron followed the gradient poorly.", "Where the asymmetry is near 1, Vzz's sign and axis say little."]}, "run_times": {"this_property": ["r²SCAN+rVV10 single point with electric field gradients (36 atoms, 120 k-points, spin-polarised): 3.5 min on 16 vCPUs (Intel Xeon).", "r²SCAN+rVV10 single point (36 atoms, 120 k-points, spin-polarised): 5.3 min on 16 vCPUs (Intel Xeon).", "Together these used 2.3 vCPU-hours."]}}